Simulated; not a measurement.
{"formula": "NbMoS4", "space_group": "Cmm2", "property": "effective masses", "method": {"name": "r²SCAN+rVV10 without spin–orbit coupling or phonons, as the bare bands' conductivity masses, averaged over each edge's carriers at 300 K", "program": "The DFT code and BoltzTraP2 26.3.1", "known_error": "Our tests don't cover masses that fail their checks, or that are from a gap under 0.1 eV."}, "notes": ["Carrier masses, by BoltzTraP2 on the DFT code's bands in r²SCAN+rVV10 without spin–orbit coupling, whose gap is 0.06 eV. They are averaged over the carriers in all of a band edge's valleys at 300 K, with one relaxation time, and over magnetic domains. The figures in these notes are only a guide, and aren't given as values.", "The remaining notes are on the crystal's structure and ground state.", "r²SCAN+rVV10 can choose the wrong magnetic order, or give one to a crystal that really has none."], "caution": "Some of these results are doubtful; see the notes after them.", "values": {"electron_mass_mₑ": null, "hole_mass_mₑ": null}, "structure": {"cell": {"a": 3.273, "b": 12.301, "c": 5.656}, "sites": [["Nb", "2a", 0, 0, 0], ["Mo", "2b", 0, 0.5, 0.4896], ["S", "4e", 0, 0.1238, 0.656], ["S", "4e", 0, 0.3729, 0.1648]], "relaxed_in": "r²SCAN+rVV10", "starting_structure": "a calculated one from the Open Quantum Materials Database"}, "ground_state": {"method": "r²SCAN+rVV10", "program": "dft", "energy_above_hull_meV_per_atom": 19, "magnetic_order": "antiferromagnetic"}, "notes_on_the_results": {"notes": ["Electrons: 0.76 mₑ along c, 0.89 along a and 2.07 along b, with a harmonic mean of 1.03. Within the layers the mass runs from 0.76 mₑ along c to 0.89 along a, with a harmonic mean of 0.82. Their density-of-states mass, with all bands and valleys, is 1.50 mₑ. At the edge's own wavevector, the next band of its spin lies 2.00 eV higher. Among the states within 0.1 eV of the edge, that vertical distance falls to about 1.80 eV.", "Holes: 0.65 mₑ along c, 0.67 along a and 8.09 along b, with a harmonic mean of 0.95. Within the layers the mass runs from 0.65 mₑ along c to 0.67 along a, with a harmonic mean of 0.66. Their density-of-states mass, with all bands and valleys, is 3.98 mₑ. At the edge's own wavevector, the next band of its spin lies 0.44 eV lower. Among the states within 0.1 eV of the edge, that vertical distance falls to about 0.17 eV.", "The magnetic cell is twice as large as the crystal's primitive cell. That folds the bands, so the next band can be the same one, brought from another wavevector.", "With a gap under 0.1 eV the masses are unsure, since a slight error in the levels could close it, or change a light mass greatly.", "The remaining notes are on the crystal's structure and ground state.", "Another structure of this formula, one from the Materials Project in space group Pm, lies 6 meV per atom below the crystal.", "Only some starts reach its moments, and DFT often gives such a metal moments that the real one lacks, so this one's may not be real.", "In r²SCAN+rVV10, a gap as narrow as this crystal's is often half the real one, or less."]}, "run_times": {"this_property": ["r²SCAN+rVV10 single point with band energies, 7 runs (12 atoms, 480 k-points, spin-polarised): from 33 s (bands at 1 k-point) to 77 s (bands at 320 k-points) on 16 vCPUs (AMD EPYC), summing to 6.4 min.", "BoltzTraP2, band interpolation and Boltzmann transport (12 atoms, 10 bands, 664 irreducible k-points): 33 s on 4 vCPUs (AMD EPYC).", "Together these used 1.8 vCPU-hours."]}}